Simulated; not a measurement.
{"formula": "PbCrO(BO3)", "space_group": "Pnma", "property": "band gap and magnetic moments under pressure", "method": {"name": "r²SCAN+U (U = 1 eV on Cr), from cells of slightly less and more volume with the shape and atoms relaxed, at 0 K", "program": "dft", "known_error": "In our tests of r²SCAN on nine mostly stiff crystals without moments, the gap's dE/d ln V was on average 1.0 eV from the measured one and its dE/dP 7 meV per GPa, though a soft crystal's error per GPa can be many times that, and those tests say nothing of a magnet's slopes."}, "notes": ["The slopes leave out spin–orbit coupling, which can change them.", "The remaining notes are on the crystal's structure and ground state.", "In our tests on oxides, the gap in r²SCAN with a U missed measured ones by 0.5 eV on average, and was about as often too wide as too narrow.", "With spin–orbit coupling a gap in r²SCAN+U is usually too narrow, so it needn't be nearer the real one than the gap without.", "r²SCAN+U can choose the wrong magnetic order, or give one to a crystal that really has none."], "values": {"gap_slope_with_pressure_meV_per_GPa": -69.1, "gap_slope_with_log_volume_eV": 5.31, "least_direct_gap_slope_with_log_volume_eV": 4.77, "log_moment_slope_with_log_volume": 0.07, "hydrostatic_bulk_modulus_GPa": 76.8}, "structure": {"cell": {"a": 7.079, "b": 5.974, "c": 8.087}, "sites": [["Pb", "4c", 0.0698, 0.25, 0.3654], ["Cr", "4a", 0, 0, 0], ["B", "4c", 0.276, 0.25, 0.7652], ["O", "4c", 0.1688, 0.25, 0.9084], ["O", "4c", 0.3973, 0.25, 0.3772], ["O", "8d", 0.1695, 0.5501, 0.195]], "relaxed_in": "r²SCAN+U (U = 1 eV on Cr)", "starting_structure": "a measured one from the Crystallography Open Database"}, "ground_state": {"method": "r²SCAN+U", "program": "dft", "energy_above_hull_meV_per_atom": 0, "band_gap_eV": 2.46, "band_gap_with_spin_orbit_eV": 2.27, "magnetic_order": "antiferromagnetic"}, "notes_on_the_results": {"notes": ["With 2% less and more volume (steps of 0.02 in ln V), and the shape and atoms relaxed, in the same magnetic order, the pressure changes by +1.62 and −1.46 GPa, which is a bulk modulus of 76.8 GPa. Each 1% of volume changes a by 0.94%, b by 0.19% and c by −0.13%.", "The r²SCAN+U gap changes by −114 meV when squeezed and by +99 meV when stretched, so dE/d ln V is 5.31 eV and dE/dP is −69.1 meV per GPa.", "The least direct gap changes by −101 meV when squeezed and by +90 meV when stretched, so its dE/d ln V is 4.77 eV and its dE/dP is −62.0 meV per GPa.", "The integral of the spin density's size, which is 0.45 μB per atom, changes by −0.15% when squeezed and by +0.15% when stretched, so d ln m/d ln V is 0.07."]}, "run_times": {"this_property": ["r²SCAN+U relaxation in a fixed cell, 6 runs (28 atoms, 120 k-points, spin-polarised): from 39 s (2 steps) to 76 s (5 steps) on 16 vCPUs (AMD EPYC), summing to 6.2 min.", "r²SCAN+U single point with band energies, 3 runs (28 atoms, 120 k-points, spin-polarised): from 33 s to 42 s (both of those: bands at 60 k-points) on 16 vCPUs (AMD EPYC), summing to 1.8 min.", "Together these used 2.2 vCPU-hours."]}}